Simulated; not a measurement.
{"formula": "LaScSb", "space_group": "I4/mmm", "property": "phonon-limited electrical resistivity", "method": {"name": "An attempt at harmonic phonons and their coupling to each spin's electrons by linear response in PBEsol, without spin–orbit coupling", "program": "dft", "known_error": "It leaves out magnons and disorder of the spins, and in our tests it gave 0.24 to 0.79 times the measured resistivities of seven magnets that are ordered at 300 K, and Fe's current a polarisation of 21%, against 77% measured in a film (arXiv:2412.20531)."}, "notes": ["It's in PBEsol since the DFT code's linear response in r²SCAN doesn't take magnets.", "The remaining notes are on the crystal's structure and ground state.", "r²SCAN+rVV10 can give a metal moments that are too large, or that the real one lacks, and can choose the wrong order."], "caution": "The crystal's structure or ground state is in some doubt; see the notes after the results.", "values": {"resistivity_300K_microohm_cm": null}, "structure": {"cell": {"a": 4.483, "c": 17.101}, "sites": [["La", "4e", 0, 0, 0.1767], ["Sc", "4c", 0, 0.5, 0], ["Sb", "4e", 0, 0, 0.3778]], "relaxed_in": "r²SCAN+rVV10", "starting_structure": "a calculated one from the Materials Project"}, "ground_state": {"method": "r²SCAN+rVV10", "program": "dft", "energy_above_hull_meV_per_atom": 0, "magnetic_order": "ferromagnetic"}, "notes_on_the_results": {"notes": ["No value is given. PBEsol loses or turns 68% of its moments, so the response would be of another state than the ground state's. Either state may be the real one.", "In PBEsol it has an imaginary harmonic phonon, of 1.5i meV at q = (0.4, 0.4, 0) in the reciprocal axes of the cell that is given, which is small enough to be an error of the meshes or the functional. In that phonon, Sc has 99% of the atoms' mean square displacement. That displacement is 100% in the plane of a and b. Of the mean square motion between Sc and its nearest neighbours (Sb and Sc), 3% is along the bonds and the rest across them. The interpolated phonons have a larger imaginary one, of 5.7i meV at q = (0.5, 0.5, 0) in the reciprocal axes of the cell that is given, which may be a real instability or the interpolation's fault. There were 2 runs, in which the phonons' mesh, the k-points and the Fermi surface's mesh stood for supercells of the following widths. At 13, 38 and 101 Å, some phonons came out imaginary between the calculated wavevectors. At 17, 33 and 99 Å, a calculated phonon was imaginary, at 1.5i meV. No larger mesh was tried, by our limits on a calculation's memory and time.", "The run wasn't on the structure given, but on the one to which it relaxes again in PBEsol without dispersion forces.", "The remaining notes are on the crystal's structure and ground state.", "Learned potentials relaxed some other structures of this formula and put them higher, and DFT didn't calculate them, so one may still be lower.", "Spin–orbit coupling takes the ground state's density of states at the Fermi level from 0.70 to 1.00 per eV per atom. So large a change may come from a sharp peak, and is then unreliable."]}, "run_times": {"this_property": ["PBEsol single point, 2 runs (6 atoms, spin-polarised): 8 s (75 k-points) and 20 s (512 k-points) on 4 vCPUs (AMD EPYC).", "PBEsol relaxation (6 atoms, 243 k-points, spin-polarised, 5 steps): 23 s on 4 vCPUs (AMD EPYC).", "PBEsol DFPT electron–phonon coupling with its ground state and Boltzmann resistivity, stopped early after an imaginary phonon, 2 runs (6 atoms, spin-polarised): 18 min (243 k-points, 9-point q-mesh) and 34 min (200 k-points, 25-point q-mesh) on 60 vCPUs (Intel Xeon).", "Together these used 53 vCPU-hours."]}}